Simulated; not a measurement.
{"formula": "MgNb2V2O8", "space_group": "C2", "property": "band gap and magnetic moments under pressure", "method": {"name": "r²SCAN+U (U = 1 eV on V), from cells of slightly less and more volume with the shape and atoms relaxed, at 0 K", "program": "dft", "known_error": "In our tests of r²SCAN on nine mostly stiff crystals without moments, the gap's dE/d ln V was on average 1.0 eV from the measured one and its dE/dP 7 meV per GPa, though a soft crystal's error per GPa can be many times that, and those tests say nothing of a magnet's slopes."}, "notes": ["The remaining notes are on the crystal's structure and ground state.", "In our tests on oxides, the gap in r²SCAN with a U missed measured ones by 0.5 eV on average, and was about as often too wide as too narrow.", "r²SCAN+U can choose the wrong magnetic order, or give one to a crystal that really has none."], "caution": "Some of these results are doubtful; see the notes after them.", "structure": {"cell": {"a": 6.096, "b": 13.91, "c": 4.903, "beta": 126.67}, "sites": [["Mg", "2a", 0, 0, 0], ["Nb", "2a", 0, 0.6714, 0], ["Nb", "2b", 0, 0.8417, 0.5], ["V", "2a", 0, 0.2009, 0], ["V", "2b", 0, 0.3255, 0.5], ["O", "4c", 0.2005, 0.9256, 0.4281], ["O", "4c", 0.231, 0.7211, 0.4686], ["O", "4c", 0.2479, 0.5938, 0.9977], ["O", "4c", 0.2391, 0.8, 0.976]], "relaxed_in": "r²SCAN+U (U = 1 eV on V)", "starting_structure": "a calculated one from the Materials Project"}, "values": {"gap_slope_with_pressure_meV_per_GPa": 5.4, "gap_slope_with_log_volume_eV": -0.43, "least_direct_gap_slope_with_log_volume_eV": -0.39, "log_moment_slope_with_log_volume": 0.18, "hydrostatic_bulk_modulus_GPa": 79.9}, "ground_state": {"method": "r²SCAN+U", "program": "dft", "energy_above_hull_meV_per_atom": 72, "band_gap_eV": 1.37, "magnetic_order": "antiferromagnetic"}, "notes_on_the_results": {"notes": ["With 2% less and more volume (steps of 0.02 in ln V), and the shape and atoms relaxed, in the same magnetic order, the pressure changes by +1.52 and −1.68 GPa, which is a bulk modulus of 79.9 GPa. Each 1% of volume changes a by 0.15%, b by 0.85% and c by 0.00%, and the angles too.", "The r²SCAN+U gap changes by +10 meV when squeezed and by −7 meV when stretched, so dE/d ln V is −0.43 eV and dE/dP is 5.4 meV per GPa.", "The least direct gap changes by +8 meV when squeezed and by −8 meV when stretched, so its dE/d ln V is −0.39 eV and its dE/dP is 4.9 meV per GPa.", "The integral of the spin density's size, which is 0.44 μB per atom, changes by −0.39% when squeezed and by +0.34% when stretched, so d ln m/d ln V is 0.18.", "A slope of under 1 eV in the volume is within the method's error, so even its sign is unsure."]}, "run_times": {"this_property": ["r²SCAN+U relaxation in a fixed cell, 11 runs (26 atoms, 140 k-points, spin-polarised): from 2.5 min (4 steps) to 5.1 min (6 steps) on 16 vCPUs, summing to 39 min.", "r²SCAN+U single point with band energies, 3 runs (26 atoms, 140 k-points, bands at 87 k-points, spin-polarised): 92 s to 1.8 min each on 16 vCPUs (AMD EPYC), summing to 5.0 min.", "Together these used 12 vCPU-hours."]}}